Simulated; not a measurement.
{"material": "amorphous SiO₂/largely crystalline HfO₂ with an oxide layer of 75% Ba and 25% Nb", "family": "dipole layers between amorphous silica and largely crystalline hafnia", "design": {"dopant": "Nb", "codopant": "Ba", "share": 75}, "added_cations_1e14_per_cm2": {"Ba": 5.44, "Nb": 1.81}, "method": "Learned potentials made this structure. NEP89 quenched the two films, and PET-MAD relaxed them, and then, with every mass set to 25 u, melted the middle of the stack at 5000 K, held it at 3200 K for 4.5 ps, cooled it to 1400 K in 9 ps and then to 100 K, and relaxed it. r²SCAN at 500 eV (PAW, Γ point, dipole correction) then relaxed it for up to 12 steps, towards 0.12 eV/Å. Atoms tagged 0 stayed where the potentials put them, and those tagged 2 moved as one body. The undoped stacks' and crystalline oxides' values were calculated beforehand in the DFT code, with the same PAW files. A threshold shift is the vacuum step of a blank, which is the same stack with a layer of HfO₂, less this stack's.", "check_against_measurements": "This method missed its check: for six elements, differences between mean shifts were 0.32 V off, where 0.25 was allowed and predicting no change gives 0.44. That supports a large change's direction, and not its size. The other quantities are unchecked. No measured shift was compared for Ba. No measured shift was compared for Nb.", "limits": "There is no silicon channel, gate metal or fixed charge, and the layer was put at the interface by hand. The potentials have no explicit long-range electrostatics. PET-MAD's energies favour large dipoles more than r²SCAN's do, so it probably exaggerates differences between layers. The slab's free faces can set its gap. The melt's height is fixed by an assumed volume for each oxide, which the added thickness mostly repeats.", "note": "This is one small glass. Its step scatters from glass to glass by 0.6 to 1.2 V, depending on the layer, so only the mean of many is a prediction. A state's shares are as the DFT code divides it among the atoms, and another division would give other shares.", "zero_of_the_shifts": "The blank only adds HfO₂ to HfO₂, which should shift nothing, yet its vacuum step lies 0.26 ± 0.05 V from that of the stack with no layer, for an unknown cause. So the zero of these shifts is unsure by about that much, and those from the blank were mostly more negative than the measured ones.", "threshold_shift_of_all_cells_V": {"mean": -1.18, "standard_error": 0.075, "cells": 127, "mean_from_the_stack_with_no_layer": -0.92}, "r2SCAN": {"vacuum_step_hafnia_less_silica_eV": -2.259, "slab_gap_eV": 2.688, "highest_filled_state_shares": {"O": 0.94, "Si": 0.04, "Hf": 0.0, "Ba": 0.02, "Nb": 0.0}, "lowest_empty_state_shares": {"O": 0.32, "Si": 0.01, "Hf": 0.05, "Ba": 0.0, "Nb": 0.61}, "threshold_shift_V": 0.739, "largest_force_left_eV_per_angstrom": 0.09, "dopants": {"Ba": {"effective_coordination_number": 4.77, "oxygen_bond_angstrom": 2.652, "share_of_its_oxygens_on_Si": 0.36, "share_of_its_oxygens_on_Hf": 0.68}, "Nb": {"effective_coordination_number": 5.28, "oxygen_bond_angstrom": 1.964, "share_of_its_oxygens_on_Si": 0.25, "share_of_its_oxygens_on_Hf": 0.67}}, "Si_O_Si_bridges": 45, "oxygens_on_one_Si": 7, "O_O_bonds": 0}, "structure_from_the_learned_potentials": {"cell_angstrom": [10.5, 10.5, 30.0], "elements": "O Si O Si O O O Si O O Si Si O O Si Si O Si O Si O O O O O O Si O O Si Si O Si O O O O O O O O O Si O Si Si Si Si O O O O O O O O Si Si O O O O Si Si O O Si O O O O Si O O Hf O Hf O O O O O O O Hf Hf O Hf O O O O O O O O O O O Hf O Hf O O O Hf Hf O Hf O Hf O O O O Hf O O O O O Hf Hf Hf O Hf O Hf O O O O O Hf Hf O Hf Hf Hf O Hf O Hf O O O Ba Ba O O O O O Ba Ba O Ba O Nb O Ba O Nb", "tags": "1001101011100111000101100011100111001000000110010111100010001011001111101211211111111112221221112222222121112221222121212221111122212112222111221111111111111111111", "positions_angstrom": [[5.218, 1.46, 12.978], [8.084, 5.656, 6.715], [2.458, 1.23, 7.912], [2.53, 1.035, 11.498], [4.011, 6.086, 10.041], [4.621, 7.228, 5.621], [2.345, 3.298, 9.931], [8.967, 0.831, 7.3], [6.402, 7.04, 13.06], [5.837, 8.058, 10.537], [2.849, 3.634, 11.424], [7.81, 8.662, 6.917], [7.625, 8.585, 8.55], [8.466, 6.859, 10.72], [3.052, 6.428, 11.29], [6.632, 9.197, 9.697], [8.011, 5.58, 8.344], [2.859, 3.557, 5.883], [8.404, 7.239, 6.389], [4.403, 0.036, 13.226], [5.014, 1.647, 7.358], [4.187, 10.136, 14.792], [8.785, 3.641, 13.214], [6.356, 9.006, 6.285], [0.539, 3.223, 8.08], [4.599, 8.04, 8.084], [5.331, 2.252, 11.325], [8.92, 4.27, 10.546], [5.329, 9.431, 12.587], [5.016, 5.669, 6.035], [3.93, 6.607, 8.51], [7.398, 10.129, 10.808], [1.202, 7.396, 9.298], [2.411, 5.091, 11.969], [9.648, 1.973, 6.351], [4.716, 5.544, 7.612], [1.4, 0.713, 10.415], [10.43, 6.488, 9.068], [6.643, 5.344, 5.951], [5.637, 10.237, 8.874], [2.336, 6.854, 8.268], [2.965, 3.714, 7.494], [6.07, 1.26, 8.505], [6.807, 2.898, 12.023], [5.477, 7.887, 12.121], [10.417, 3.417, 6.561], [4.815, 8.59, 6.555], [8.672, 0.004, 11.755], [9.85, 0.458, 8.594], [9.927, 9.752, 11.044], [5.788, 1.409, 15.664], [2.143, 2.44, 12.305], [1.749, 7.271, 10.849], [3.967, 4.629, 5.288], [7.546, 1.38, 7.858], [0.984, 8.976, 9.16], [5.475, 10.34, 15.828], [3.644, 0.997, 6.77], [3.87, 9.921, 6.34], [9.304, 4.615, 6.331], [4.45, 3.619, 11.544], [1.226, 3.705, 5.579], [8.955, 5.819, 9.666], [8.438, 3.177, 11.687], [8.76, 9.914, 6.512], [3.258, 1.998, 5.523], [0.248, 10.26, 9.747], [3.908, 7.315, 12.319], [6.036, 2.18, 9.831], [8.605, 9.989, 13.286], [8.976, 1.625, 11.522], [2.073, 2.758, 8.446], [0.089, 5.79, 14.904], [3.209, 9.278, 22.891], [8.743, 4.005, 19.026], [6.506, 4.009, 15.165], [1.457, 8.164, 23.176], [1.424, 7.55, 20.968], [10.263, 2.549, 18.836], [8.996, 4.958, 17.31], [3.757, 10.225, 19.841], [9.747, 7.83, 18.814], [4.992, 5.514, 20.698], [3.565, 7.732, 18.724], [3.045, 1.44, 20.569], [3.35, 6.697, 20.572], [2.829, 10.445, 12.691], [10.207, 0.251, 24.279], [8.456, 4.349, 24.705], [4.955, 4.348, 24.712], [4.963, 8.102, 20.983], [8.459, 1.543, 24.654], [1.459, 9.603, 24.703], [8.951, 7.937, 15.586], [3.593, 6.967, 15.546], [0.026, 5.006, 19.724], [10.206, 9.279, 22.89], [8.456, 9.601, 24.705], [4.956, 6.791, 24.655], [3.208, 5.498, 24.281], [10.204, 1.501, 22.694], [3.209, 0.248, 24.282], [1.454, 6.792, 24.648], [1.283, 0.284, 20.345], [1.453, 1.544, 24.651], [10.274, 1.491, 20.615], [10.021, 6.581, 16.563], [8.537, 2.764, 21.07], [6.707, 0.249, 24.281], [3.209, 4.029, 22.89], [8.455, 2.913, 23.179], [0.178, 10.15, 15.445], [6.703, 4.03, 22.891], [3.209, 1.502, 22.699], [4.957, 9.6, 24.708], [3.02, 6.177, 17.229], [6.702, 6.752, 22.699], [4.98, 2.223, 20.929], [6.704, 9.28, 22.889], [1.476, 2.815, 21.038], [10.206, 6.751, 22.695], [8.456, 8.164, 23.179], [6.705, 5.498, 24.283], [10.077, 6.778, 20.504], [1.271, 7.418, 16.957], [6.934, 2.471, 14.236], [8.76, 10.037, 17.416], [8.215, 9.198, 19.132], [1.46, 4.35, 24.705], [3.208, 6.752, 22.697], [4.96, 1.542, 24.657], [8.384, 7.991, 21.041], [8.458, 6.79, 24.649], [6.557, 6.632, 20.611], [1.512, 3.795, 18.895], [10.208, 4.027, 22.89], [4.957, 8.162, 23.18], [1.458, 2.913, 23.177], [10.208, 5.498, 24.278], [6.59, 7.87, 18.893], [6.875, 1.586, 20.497], [7.144, 2.764, 18.915], [4.956, 2.912, 23.182], [6.705, 1.504, 22.697], [1.781, 4.454, 17.039], [8.733, 0.249, 20.317], [6.152, 6.632, 15.65], [0.058, 3.256, 15.059], [4.812, 9.882, 17.267], [8.467, 1.451, 15.158], [8.13, 5.514, 20.197], [6.756, 9.454, 15.518], [2.851, 2.287, 18.785], [5.066, 3.094, 17.457], [8.837, 6.584, 13.038], [2.64, 5.342, 19.367], [1.931, 8.136, 14.298], [6.407, 10.361, 19.509], [8.85, 10.03, 15.421], [4.807, 5.476, 17.454], [1.259, 9.709, 17.965], [4.003, 1.222, 10.852], [4.928, 9.113, 19.016]]}, "structure_after_r2SCAN": {"cell_angstrom": [10.5, 10.5, 30.0], "elements": "O Si O Si O O O Si O O Si Si O O Si Si O Si O Si O O O O O O Si O O Si Si O Si O O O O O O O O O Si O Si Si Si Si O O O O O O O O Si Si O O O O Si Si O O Si O O O O Si O O Hf O Hf O O O O O O O Hf Hf O Hf O O O O O O O O O O O Hf O Hf O O O Hf Hf O Hf O Hf O O O O Hf O O O O O Hf Hf Hf O Hf O Hf O O O O O Hf Hf O Hf Hf Hf O Hf O Hf O O O Ba Ba O O O O O Ba Ba O Ba O Nb O Ba O Nb", "tags": "1001101011100111000101100011100111001000000110010111100010001011001111101211211111111112221221112222222121112221222121212221111122212112222111221111111111111111111", "positions_angstrom": [[5.448, 1.494, 12.657], [8.084, 5.656, 6.715], [2.458, 1.23, 7.912], [2.637, 1.116, 11.35], [4.007, 6.112, 10.047], [4.621, 7.228, 5.621], [2.302, 3.388, 9.91], [8.967, 0.831, 7.3], [6.536, 7.061, 13.022], [5.824, 8.133, 10.567], [2.865, 3.689, 11.388], [7.81, 8.662, 6.917], [7.625, 8.585, 8.55], [8.429, 6.865, 10.685], [3.064, 6.459, 11.307], [6.649, 9.22, 9.695], [8.011, 5.58, 8.344], [2.859, 3.557, 5.883], [8.404, 7.239, 6.389], [4.594, 0.17, 13.082], [5.014, 1.647, 7.358], [4.284, 10.68, 14.675], [8.901, 3.911, 13.032], [6.356, 9.006, 6.285], [0.539, 3.223, 8.08], [4.599, 8.04, 8.084], [5.404, 2.427, 11.213], [9.062, 4.324, 10.359], [5.438, 9.374, 12.777], [5.016, 5.669, 6.035], [3.93, 6.607, 8.51], [7.432, 10.167, 10.789], [1.205, 7.393, 9.295], [2.403, 5.123, 11.981], [9.648, 1.973, 6.351], [4.716, 5.544, 7.612], [1.446, 0.748, 10.349], [10.43, 6.488, 9.068], [6.643, 5.344, 5.951], [5.637, 10.237, 8.874], [2.336, 6.854, 8.268], [2.965, 3.714, 7.494], [6.07, 1.26, 8.505], [6.847, 3.271, 11.888], [5.522, 7.878, 12.149], [10.417, 3.417, 6.561], [4.815, 8.59, 6.555], [8.673, 0.242, 11.678], [9.85, 0.458, 8.594], [9.944, 9.892, 11.069], [5.79, 2.117, 15.389], [2.225, 2.452, 12.258], [1.763, 7.306, 10.853], [3.967, 4.629, 5.288], [7.546, 1.38, 7.858], [0.984, 8.976, 9.16], [5.527, 11.058, 15.696], [3.644, 0.997, 6.77], [3.87, 9.921, 6.34], [9.304, 4.615, 6.331], [4.468, 3.745, 11.505], [1.226, 3.705, 5.579], [8.969, 5.844, 9.636], [8.482, 3.395, 11.546], [8.76, 9.914, 6.512], [3.258, 1.998, 5.523], [0.279, 10.289, 9.727], [3.954, 7.318, 12.332], [6.155, 2.251, 9.777], [8.629, 10.354, 13.245], [8.931, 1.819, 11.362], [2.073, 2.758, 8.446], [0.161, 6.504, 14.713], [3.294, 10.355, 22.772], [8.806, 4.993, 18.962], [6.807, 4.636, 15.104], [1.541, 9.241, 23.057], [1.516, 8.585, 20.853], [10.336, 3.554, 18.74], [9.019, 5.843, 17.207], [3.821, 11.223, 19.726], [9.891, 8.864, 18.763], [5.078, 6.568, 20.639], [3.708, 8.67, 18.593], [3.131, 2.459, 20.438], [3.429, 7.718, 20.457], [3.063, 10.488, 12.458], [10.292, 1.328, 24.16], [8.541, 5.425, 24.586], [5.04, 5.425, 24.593], [5.054, 9.16, 20.872], [8.543, 2.619, 24.535], [1.544, 10.679, 24.584], [9.06, 8.628, 15.583], [3.805, 7.754, 15.479], [0.096, 6.028, 19.594], [10.291, 10.355, 22.77], [8.54, 10.677, 24.586], [5.041, 7.868, 24.536], [3.293, 6.575, 24.162], [10.289, 2.578, 22.575], [3.294, 1.324, 24.162], [1.538, 7.869, 24.529], [1.363, 1.303, 20.219], [1.538, 2.621, 24.532], [10.361, 2.492, 20.499], [10.223, 7.275, 16.417], [8.619, 3.804, 20.953], [6.792, 1.326, 24.162], [3.294, 5.105, 22.771], [8.54, 3.99, 23.06], [0.284, 10.825, 15.289], [6.788, 5.106, 22.772], [3.293, 2.578, 22.58], [5.042, 10.676, 24.589], [3.2, 7.062, 17.172], [6.786, 7.829, 22.58], [5.064, 3.228, 20.804], [6.789, 10.357, 22.77], [1.56, 3.837, 20.923], [10.291, 7.827, 22.576], [8.54, 9.24, 23.06], [6.79, 6.574, 24.164], [10.161, 7.789, 20.402], [1.411, 8.246, 16.806], [7.08, 3.114, 14.097], [8.921, 10.922, 17.307], [8.319, 10.189, 19.027], [1.544, 5.427, 24.586], [3.293, 7.828, 22.578], [5.045, 2.619, 24.538], [8.464, 9.029, 20.935], [8.543, 7.866, 24.53], [6.65, 7.665, 20.509], [1.582, 4.79, 18.802], [10.293, 5.103, 22.771], [5.042, 9.238, 23.061], [1.543, 3.989, 23.058], [10.292, 6.575, 24.159], [6.689, 8.876, 18.788], [6.963, 2.6, 20.383], [7.214, 3.749, 18.803], [5.041, 3.988, 23.062], [6.79, 2.58, 22.578], [1.774, 5.464, 16.955], [8.802, 1.273, 20.201], [6.389, 7.286, 15.625], [0.092, 3.919, 14.902], [4.83, 10.853, 17.177], [8.55, 2.05, 15.009], [8.213, 6.543, 20.1], [6.832, 10.167, 15.547], [2.945, 3.297, 18.663], [5.193, 3.808, 17.249], [9.02, 7.514, 12.848], [2.71, 6.322, 19.319], [2.033, 8.657, 14.167], [6.488, 11.384, 19.366], [8.963, 10.679, 15.334], [4.917, 6.198, 17.408], [1.356, 10.53, 17.846], [4.03, 1.447, 10.628], [5.028, 10.123, 18.933]]}, "run_times": ["melt and quench of 2 cells with the learned potential PET-MAD, 64 runs (163 atoms): 2,901 to 10,385 s each on 4 vCPUs (AMD EPYC, Intel Xeon).", "r²SCAN relaxation, 127 runs (163 atoms): 127 to 1,508 s each on 16 vCPUs (AMD EPYC, Intel Xeon).", "HSE06 single point, 4 runs (163 atoms): 476 to 915 s each on 16 vCPUs (AMD EPYC, Intel Xeon)."]}